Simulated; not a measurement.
{"formula": "SrCaRhP", "space_group": "Amm2", "property": "relaxed structure and formation energy", "method": {"name": "r²SCAN", "program": "dft", "known_error": "On compounds other than oxides and halides in our tests, it missed measured formation enthalpies by 0.06 eV per atom and volumes by 1.6% on average. Its competing phases and elements may have used any of our builds. Put on one zero, their energies agreed within 0.13 meV per atom in nine of ten, but about one magnetic run in fifty ended in another state."}, "notes": ["A learned potential took the relaxation's first steps, and DFT finished it. No distortion of lower symmetry was looked for, except any that an order of spins or orbitals brings, so the crystal may be unstable against one.", "The hull is built from a list of measured and predicted phases of these elements, in the same method. Most of those were relaxed by a learned potential and then loosely by DFT, which in a few left the potential's cell as it was.", "In our tests the cohesive energies of 22 transition metals missed by 0.4 eV per atom on average, and a compound carries its elements' errors in proportion.", "The states at the Fermi level are averaged over about 0.1 eV.", "The formation energy is relative to fcc Sr (ferromagnetic in r²SCAN, unlike the real metal; the moments lower that metal by about 8 meV per Sr atom), fcc Ca, fcc Rh and black P (measured enthalpies usually start from red P or else from white P, which lies higher).", "Our list of phases has no other structure of this formula, so none was compared."], "values": {"formation_energy_eV_per_atom": -0.894, "energy_above_hull_meV_per_atom": 90, "cohesive_energy_eV_per_atom": 4.07, "band_gap_eV": 0.0, "states_at_fermi_level_per_eV_per_atom": 0.19, "unenhanced_sommerfeld_coefficient_mJ_per_K2_per_mol_of_atoms": 0.46, "density_g_per_cm3": 4.48, "volume_Å3_per_atom": 24.23, "magnetic_order": "none", "dimensions_of_bonding": 3, "is_polar": true, "nearest_neighbours_Å": {"Rh–P": 2.36, "Ca–P": 2.86, "Sr–Rh": 2.93}, "neighbours": {"Sr": "3 Rh (2 at 2.93 and 1 at 2.95 Å), 4 P at 3.35 Å and 6 Ca (2 at 3.60 and 4 at 3.74 Å)", "Ca": "3 P (2 at 2.86 and 1 at 3.07 Å), 4 Rh at 3.31 Å and 6 Sr (2 at 3.60 and 4 at 3.74 Å)", "Rh": "2 P at 2.36 Å (141° apart) and 3 Sr (2 at 2.93 and 1 at 2.95 Å)", "P": "2 Rh at 2.36 Å (141° apart), 3 Ca (2 at 2.86 and 1 at 3.07 Å) and 4 Sr at 3.35 Å"}, "lowest_mixture_of_other_formulas": [{"formula": "CaRh2", "space_group": "P6_3/mmc", "share_of_atoms": 0.35, "formation_energy_eV_per_atom": -0.448, "structure_is_by_analogy": true}, {"formula": "SrCa2P2", "space_group": "P-3m1", "share_of_atoms": 0.333, "formation_energy_eV_per_atom": -1.351, "structure_is_from": "Alexandria"}, {"formula": "Sr5P3", "space_group": "P6_3/mcm", "share_of_atoms": 0.267, "formation_energy_eV_per_atom": -1.198, "structure_is_by_analogy": true}, {"formula": "SrRhP", "space_group": "P2_13", "share_of_atoms": 0.05, "formation_energy_eV_per_atom": -1.155, "structure_is_by_analogy": true}], "energy_above_that_mixture_meV_per_atom": 90}, "structure": {"cell": {"a": 4.444, "b": 4.521, "c": 9.647}, "sites": [["Sr", "2a", 0, 0, 0], ["Ca", "2b", 0.5, 0, 0.2938], ["Rh", "2a", 0, 0, 0.6938], ["P", "2b", 0.5, 0, 0.6119]], "relaxed_in": "r²SCAN", "before_relaxation": {"source": "a calculated one from the Alexandria database", "space_group": "Amm2", "cell": {"a": 4.353, "b": 4.517, "c": 9.97}, "sites": [["Sr", "2a", 0, 0, 0], ["Ca", "2b", 0.5, 0, 0.2893], ["Rh", "2a", 0, 0, 0.6986], ["P", "2b", 0.5, 0, 0.6047]]}}, "notes_on_the_results": {"notes": ["Through its 4 P, Sr shares edges with 4 Sr and 2 Ca, and corners with 4 Sr (Sr–P–Sr 142°) and 8 Ca. Through its 3 P, Ca shares edges with 2 Sr, and corners with 8 Sr and 6 Ca (Ca–P–Ca 104 to 128°). That count leaves out Rh.", "No lower state came from starting with parallel or opposed spins.", "It has no gap, as the valence and conduction bands overlap, by at least 0.22 eV."]}, "run_times": {"relaxation_and_ground_state": ["The learned potential PET-MAD, first guess at the structure, which DFT may not use (4 atoms): 12 s on 4 vCPUs (Intel Xeon).", "r²SCAN single point, 9 runs: from 7 s (4 atoms, 384 k-points, light settings) to 18 s (8 atoms, 160 k-points, spin-polarised, light settings) on 4 vCPUs (AMD EPYC), summing to 96 s.", "r²SCAN single point, 2 runs (8 atoms, 192 k-points, spin-polarised, light settings): 8 s each on 16 vCPUs (AMD EPYC).", "r²SCAN relaxation (4 atoms, 420 k-points, 9 steps): 23 s on 4 vCPUs (AMD EPYC).", "r²SCAN relaxation (4 atoms, 2,200 k-points, 6 steps): 23 s on 16 vCPUs (AMD EPYC).", "r²SCAN single point with band energies, 3 runs (4 atoms, 432 k-points): from 9 s (bands at 10 k-points) to 21 s (bands at 370 k-points) on 4 vCPUs (AMD EPYC), summing to 40 s.", "r²SCAN single point with band energies (4 atoms, 432 k-points, bands at 1,207 k-points): 14 s on 16 vCPUs (AMD EPYC).", "Together these used 26 vCPU-minutes."]}}